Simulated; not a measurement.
{"formula": "ThScZn2Ga2", "space_group": "P-3m1", "property": "Bader charges", "method": {"name": "r²SCAN, with Bader's analysis of the density", "program": "our DFT code", "known_error": "In our tests on over 100 crystals, our DFT code's and VASP's mean charges of an element differed by 0.01 e in the median, and by about 0.3 e at most, in perchlorates, where our DFT code's match a calculation with all the electrons."}, "notes": ["A Bader charge is not an oxidation state: in a salt it's usually smaller, and in an alloy it also counts how the atoms share the space.", "Our own script averages the atoms' charges, and gives any maximum of the density on a bond between two like atoms of a non-metal or metalloid to those atoms.", "Electrons between the atoms, as in an electride, count as an atom's unless the density has a maximum there.", "The values leave out spin–orbit coupling."], "values": {"mean_charges_e": {"Th": 1.49, "Sc": 1.47, "Zn": -0.54, "Ga": -0.94}, "mean_basin_volumes_Å3": {"Th": 25.6, "Sc": 11.7, "Zn": 18.1, "Ga": 21.6}}, "structure": {"cell": {"a": 4.331, "c": 7.172}, "sites": [["Th", "1a", 0, 0, 0], ["Sc", "1b", 0, 0, 0.5], ["Zn", "2d", "1/3", "2/3", 0.2968], ["Ga", "2d", "1/3", "2/3", 0.7203]], "relaxed_in": "r²SCAN", "starting_structure": "a calculated one from the Alexandria database"}, "ground_state": {"method": "r²SCAN", "program": "our DFT code", "energy_above_hull_meV_per_atom": 1, "magnetic_order": "none"}, "run_times": {"this_property": ["Our DFT code, r²SCAN single point with Bader charges (6 atoms, 972 k-points): 10 s on 4 vCPUs (AMD EPYC)."]}}